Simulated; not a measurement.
{"formula": "Y3MgAl8", "space_group": "P3m1", "property": "optical response and colour of a metal", "method": {"name": "r²SCAN", "program": "dft", "known_error": "In our tests on 21 metals, its reflectance near 633 nm missed the measured one by 4 percentage points in the median, but by 19 to 28 in copper, TiN and AuAl₂, and in an earlier test by 38 in VN."}, "notes": ["The spectrum is that of independent particles, without local fields or spin–orbit coupling. The free electrons' damping isn't calculated, but taken as 0.1 eV. The transitions between bands are smeared by 0.1 eV, and their lifetimes, which would smooth peaks and dips, are left out.", "A reflectance is a flat surface's at normal incidence, and the colour is that of its mirror reflection in daylight. They and ε are means over polarisations. The film is free-standing and has that mean ε, and the sunlight is AM1.5G. The sphere is far smaller than the wavelength, and a value for a range is a mean over photon energy.", "The lowest plasmon is taken as the first energy at which ε₁ rises through zero with an ε₂ under 2, or under 5 if that zero is sharp. The strongest peak of energy loss can lie far higher. Over 8 eV ε₁ often grazes zero, so the plasmon can be many eV wide, and another zero could have counted. Its energy hasn't been tested against measurement."], "caution": "The crystal's structure or ground state is in some doubt; see the notes after the results.", "structure": {"cell": {"a": 5.512, "c": 9.005}, "sites": [["Y", "1a", 0, 0, 0], ["Y", "1a", 0, 0, 0.3687], ["Y", "1b", "1/3", "2/3", 0.5068], ["Mg", "1b", "1/3", "2/3", 0.8764], ["Al", "1c", "2/3", "1/3", 0.442], ["Al", "1c", "2/3", "1/3", 0.9369], ["Al", "3d", 0.4971, 0.5029, 0.188], ["Al", "3d", 0.8371, 0.1629, 0.6906]], "relaxed_in": "r²SCAN", "starting_structure": "a calculated one from the Alexandria database"}, "values": {"unscreened_plasma_energy_of_free_electrons_eV": 3.55, "least_unscreened_plasma_energy_over_polarisations_eV": 3.26, "polarisation_of_plasmon_and_onset": "along c", "lowest_plasmon_eV": 14.43, "interband_onset_eV": null, "reflectance_percent": {"450 nm": 62, "550 nm": 62, "633 nm": 60, "650 nm": 60}, "permittivity_at_633_nm": {"ε1": -0.71, "ε2": 29}, "interband_ε2": {"0.5 eV": 109, "0.75 eV": 63, "1 eV": 39, "1.25 eV": 32, "1.5 eV": 27, "2 eV": 29, "3 eV": 19, "5 eV": 6.4}, "plasmonic_quality_−ε1/ε2_at_633_nm": 0.02, "colour_CIELAB": {"L*": 83, "a*": -2, "b*": 0, "C*": 2}, "sunlight_absorbed_by_an_opaque_piece_percent": 36, "daylight_through_a_10_nm_film_percent": 14, "width_of_hyperbolic_range_eV": 0.0, "absorption_of_a_small_sphere_in_water_um2_per_um3": {"400 to 700 nm": 11, "700 to 1350 nm": 4.4}, "mean_interband_ε2_from_800_to_2500_nm": 49}, "ground_state": {"method": "r²SCAN", "program": "dft", "energy_above_hull_meV_per_atom": 32, "magnetic_order": "none"}, "notes_on_the_results": {"notes": ["The free electrons' plasma energy is 3.55 eV (3.3 across c and 4.1 along c). The plasmon is given for light polarised along c, where the crystal conducts best. With the transitions between bands, the lowest plasmon lies at 14.43 eV, where that polarisation's ε₁ rises through zero and ε₂, with the free electrons' part, is 0.12.", "For light polarised along c, the ε₂ of the transitions between bands is already over 1 at 0.3 eV, the lowest energy that is looked at, so no onset is given. A clear window, in which it stays under 1 just above the plasmon, is looked for only where the plasmon lies under 5 eV.", "At 633 nm, by axis, ε is 1.3 + 31i across c and −4.8 + 26i along c.", "The absorption of a small sphere of it in water has no strong, clear peak between 0.5 and 5 eV, but rises to 67 μm² per μm³ by 5 eV. The sphere's plasmon needs ε₁ near −3.5 and a small ε₂.", "From 1.41 eV to 2.09 eV, ε₁ is negative for one polarisation and positive for another. But to count as hyperbolic it has to be larger in size than ε₂ in both, and no such range is 0.05 eV wide. Within that stretch it comes nearest at 1.60 eV, where ε is 6.5 + 29i across c and −7.0 + 27i along c.", "The remaining notes are on the crystal's structure and ground state.", "Another structure of this formula, one from Alexandria in space group R3m, lies 9 meV per atom below the crystal."]}, "run_times": {"this_property": ["r²SCAN single point with independent-particle optics (12 atoms, 288 k-points, 120 bands, k·p interpolation between the k-points): 88 s on 4 vCPUs (Intel Xeon)."]}}